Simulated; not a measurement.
{"formula": "Ni4CuSi", "space_group": "C2/m", "property": "electric field gradients and quadrupole couplings", "method": {"name": "r²SCAN", "program": "our DFT code", "known_error": "In our tests on 74 crystals, 83 quadrupole couplings of various elements lay typically 10% from the measured ones, and within 25% four times in five, though small ones can be far off."}, "notes": ["The gradients are for atoms at rest. Vzz is the tensor's principal value of largest size. A coupling is the size of eQVzz/h, for the isotope's tabulated quadrupole moment Q (Stone, IAEA, INDC(NDS)-0833, 2021). A site's number counts its element's sites in the structure's order."], "caution": "Some of these results are doubtful; see the notes after them.", "values": {"sites": {"Ni1": {"Vzz_1e21_V_per_m2": -2.72, "asymmetry": 0.44, "isotope": "61Ni", "quadrupole_coupling_size_MHz": 10.7, "highest_NQR_line_MHz": 5.51}, "Ni2": {"Vzz_1e21_V_per_m2": 2.44, "asymmetry": 0.51, "isotope": "61Ni", "quadrupole_coupling_size_MHz": 9.54, "highest_NQR_line_MHz": 4.98}, "Cu": {"Vzz_1e21_V_per_m2": 0.46, "asymmetry": 0.58, "Vzz_axis": "at 83° to its shortest bond (to Ni)", "isotope": "63Cu", "quadrupole_coupling_size_MHz": 2.46, "highest_NQR_line_MHz": 1.29}, "Si": {"Vzz_1e21_V_per_m2": -2.3, "asymmetry": 0.7}}}, "structure": {"cell": {"a": 8.366, "b": 2.565, "c": 6.459, "beta": 112.82}, "sites": [["Ni", "4i", 0.33, 0, 0.1796], ["Ni", "4i", 0.3468, 0, 0.658], ["Cu", "2a", 0, 0, 0], ["Si", "2c", 0, 0, 0.5]], "relaxed_in": "r²SCAN", "starting_structure": "a calculated one from the Alexandria database"}, "ground_state": {"method": "r²SCAN", "program": "our DFT code", "energy_above_hull_meV_per_atom": 94, "magnetic_order": "none"}, "notes_on_the_results": {"notes": ["By Löwdin's projections, Cu's d orbitals hold 9.73 electrons, and dxy + dx²−y² − (dxz + dyz)/2 − dz² is +0.01, with z along the axis of Vzz. These counts move charge from anions to cations, so they compare only between sites with like neighbours, and to about 0.03 electron. A positive imbalance makes Vzz more positive, but uneven p orbitals, which aren't counted, often outweigh it.", "The gradient at Ni1 and Ni2 is less sure than the known error says. In our repeats of gradients over 0.3 × 10²¹ V/m² that passed our other checks, our DFT code's and VASP's sizes differed by over a quarter at 17 of 48 sites of Ni and 12 of 44 of Ir, against 4% of all others.", "At Ni1, Ni2 and Si, a coarser mesh of k-points may change the gradient by up to a quarter, or by 0.04 × 10²¹ V/m² where it is small."]}, "run_times": {"this_property": ["Our DFT code, r²SCAN single point with electric field gradients, 2 runs (6 atoms): 13 s (2,904 k-points) and 28 s (6,171 k-points) on 16 vCPUs (AMD EPYC).", "Our DFT code, r²SCAN single point (6 atoms, 1,458 k-points): 47 s on 4 vCPUs (AMD EPYC).", "Together these used 14 vCPU-minutes."]}}